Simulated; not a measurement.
{"formula": "Cs2KRh(CN)6", "space_group": "P2_1/c", "property": "lattice thermal conductivity", "of": {"temperature_K": 600}, "method": {"name": "the phonons' Boltzmann equation with three-phonon, four-phonon and isotope scattering, and wave-like tunnelling between branches, on forces from r²SCAN", "program": "The DFT code, phono3py 4.13 and FourPhonon 1.3, with our own scripts for the force constants", "known_error": "In our tests near 300 K, some in PBEsol, crystals that were too anharmonic for this method or had imaginary modes came out at 0.3 to 4 times the measured value."}, "notes": ["The crystal is taken as perfectly ordered, and any mixing of its elements on one kind of site, as in a solid solution, would usually lower the conductivity, and greatly if their masses differ widely.", "Wavevectors q are in the reciprocal axes of the conventional cell.", "The remaining notes are on the crystal's structure and ground state.", "The gap in r²SCAN is typically 20 to 30% too narrow, by our tests."], "caution": "Some of these results are doubtful; see the notes after them.", "values": {"conductivity_W_per_m_K": null}, "structure": {"cell": {"a": 7.743, "b": 8.266, "c": 13.511, "beta": 124.11}, "sites": [["Cs", "4e", 0.2218, 0.0742, 0.7473], ["K", "2a", 0, 0, 0], ["Rh", "2d", 0.5, 0, 0.5], ["C", "4e", 0.2539, 0.1312, 0.4653], ["C", "4e", 0.3272, 0.7021, 0.955], ["C", "4e", 0.41, 0.0261, 0.3299], ["N", "4e", 0.1084, 0.2056, 0.4426], ["N", "4e", 0.2241, 0.6824, 0.4276], ["N", "4e", 0.3589, 0.0448, 0.2317]], "relaxed_in": "r²SCAN", "starting_structure": "a calculated one from the Open Quantum Materials Database"}, "ground_state": {"method": "r²SCAN", "program": "dft", "energy_above_hull_meV_per_atom": 1, "magnetic_order": "none"}, "notes_on_the_results": {"notes": ["The conductivity isn't settled, since at 600 K the calculated widths of its phonons are on average 87.6% of their frequencies, counting none as over 100%, and we trust this perturbation theory only up to 8%. Without four-phonon scattering, whose calculated rates are unsure once they are so high, the mean width would be 12.1%. The fitted force constants give no imaginary phonon.", "The solution itself came to 1.79 W/(m K), as a mean over directions. That and the figures below may be far off, and count as no values. In our tests, crystals that were too anharmonic mostly came out at 0.4 to 0.9 times their measured conductivities, but CuI at 4 times. The force constants were fitted to the forces in 70 randomly displaced supercells, with Born charges found by perturbation theory with r²SCAN.", "By direction, the solution came to 1.79 W/(m K) along a, 1.73 along b and 1.83 along c.", "The heat capacity is 1.59 MJ/(m³ K). In displacements as large as classical thermal motion's, the cubic forces are 23% of the harmonic ones. The strongest bonds set that figure, which says little of a loosely held atom. Over all the modes, most of which carry little heat, the phonons' widths are on average 87.6% of their frequencies, and would be 12.1% without four-phonon scattering. Four-phonon collisions make 86% of the scattering of those that carry the heat.", "Half of the heat is carried by phonons below 19 cm⁻¹, and nine tenths below 61, in a spectrum that reaches 2216 and whose widest gap runs from 535 to 2172. Half is carried by free paths of over 0.65 nm, in modes that hold 0.43% of the heat capacity. Half is carried by phonons that are faster than 1.3 km/s, and half by those that live longer than 0.49 ps. These medians follow whichever modes still carry the heat, so more scattering can raise them.", "By frequency, in steps of 20 cm⁻¹ from zero, the shares of the heat are 56, 25, 9, 3, 1, 1 and 2%, with 4% above 140. By branch, counted from the lowest at each wavevector, the first 6 carry 26, 28, 16, 5, 1 and 1%, and the other 90 together 23%.", "These are the 8 modes with the largest shares of the heat on this mesh of 147 wavevectors, each with its number of equivalent wavevectors, its frequency, speed and lifetime, and their joint share: branch 3 at q = (1/7, 0, 0), ×2, 19 cm⁻¹, 2.4 km/s, 0.82 ps, 6.3%; branch 2 at q = (0, 1/7, 0), ×2, 11 cm⁻¹, 1.7 km/s, 2.3 ps, 5.8%; branch 3 at q = (1/7, 0, −1/3), ×2, 20 cm⁻¹, 2.2 km/s, 0.64 ps, 4.7%; branch 1 at q = (1/7, 0, 0), ×2, 10 cm⁻¹, 1.3 km/s, 1.8 ps, 4.2%; branch 2 at q = (1/7, 0, −1/3), ×2, 13 cm⁻¹, 1.5 km/s, 1.2 ps, 3.9%; branch 2 at q = (1/7, 1/7, −1/3), ×4, 16 cm⁻¹, 1.4 km/s, 0.70 ps, 3.4%; branch 1 at q = (1/7, 1/7, −1/3), ×4, 13 cm⁻¹, 1.1 km/s, 0.99 ps, 2.9%; branch 1 at q = (1/7, 1/7, 0), ×4, 12 cm⁻¹, 1.3 km/s, 0.72 ps, 2.5%. The modes nearest Γ also stand for the longer waves that the mesh misses, so their shares, and those of the lowest frequencies, depend on the mesh. The four-phonon rates are sampled at random, so the lifetime and share of a mode that is scattered mostly that way can be far off.", "It would be 6% higher without four-phonon scattering, the same with one isotope of each element, and the same by relaxation times, which treat every collision as resisting the flow. Tunnelling between modes gives 99% of it, or 1.8 W/(m K), which is left out of the shares of the heat above. In grains of 100 nm, whose walls scatter every phonon, it is 1.79 W/(m K), or 100% as much. That includes 1.8 W/(m K) of tunnelling, which was calculated again with the walls' scattering added to the modes' widths. Of the heat in those grains, tunnelling aside, half is carried below 19 cm⁻¹ and nine tenths below 61, and the lowest three branches carry 69%. With tunnelling, the conductivity within such a grain is 1.79 W/(m K) along a, 1.73 along b and 1.83 along c. Tunnelling isn't calculated again for the mean values without four-phonon scattering and with one isotope of each element, but is held at 1.8 W/(m K).", "By the fitted force constants, the lowest optical mode at Γ is 24 cm⁻¹, with 59% of its kinetic energy on Cs, 15% on Rh, 14% on N and 10% on C; and the lowest mode of the waves that double the cell, at q = (0, 0, 1/2), is 15 cm⁻¹, moving the atoms mostly along a, with 51% of its kinetic energy on Cs, 16% on Rh, 15% on N and 12% on C. Under 40 cm⁻¹ the fit can be off by tens of cm⁻¹, and can hide a weak instability. A mode can be low because its atoms are heavy, so these shares needn't show which atom is held most loosely.", "At 600 K its phonons are strongly damped. Heat then also shifts their frequencies, which is left out, and can change the value by a third or more. The widths and the four-phonon share may be too high, and the conductivity too low, since the crystal has stiff bonds, with phonons up to 2216 cm⁻¹, and where such bonds swing, as in a molecular ion, this method can overstate four-phonon scattering.", "A separate calculation of its harmonic spectrum, by frozen waves, found no imaginary mode at its own wavevectors."]}, "run_times": {"this_property": ["Drawing of randomly displaced supercells: 4 s on 4 vCPUs (AMD EPYC).", "r²SCAN single point, 74 runs: from 6 s (128 atoms, 1 k-point) to 97 s (160 atoms, 4 k-points) on 16 vCPUs, summing to 29 min.", "r²SCAN DFPT permittivity and Born charges with their ground state (32 atoms, 18 k-points, further k-points of its own for the field's response): 16 s on 16 vCPUs (AMD EPYC).", "phono3py and FourPhonon, phonon Boltzmann transport with three-phonon scattering and randomly sampled four-phonon processes, after a fit of force constants to given forces (32 atoms, 147 three-phonon q-points): 12 min on 16 vCPUs (AMD EPYC).", "Together these used 11 vCPU-hours."]}}